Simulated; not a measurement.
{"formula": "KBi2CuS4", "space_group": "Cmc2_1", "property": "point defect", "of": {"defect": "Ba on K's site"}, "method": {"name": "r²SCAN supercell at one k-point, searched from several starting structures in PBEsol, corrected for its size, and set against HSE06's band edges", "program": "VASP 6.6.1, with our DFT code for the band edges and the permittivity, and pydefect 0.10.1 for the correction"}, "notes": ["Only the nearest neighbours are listed, so longer bonds may be left out.", "The remaining notes are on the crystal's structure and ground state.", "The ground state's two gaps alone don't show whether spin–orbit coupling has inverted the bands.", "r²SCAN puts Cu's and Ag's filled d levels too high, so such a compound's gap is typically 0.6 to 1.1 eV too narrow, and can close.", "With spin–orbit coupling a gap in r²SCAN is usually too narrow, unless the bands are inverted, so it needn't be nearer the real one than the gap without."], "caution": "Some of these results are doubtful; see the notes after them.", "values": {"host_band_gap_eV": 1.5, "stable_charges": [1, 0], "transition_levels": [{"charges": "+1/0", "above_valence_band_eV": 1.5, "below_conduction_band_eV": 0.0, "kind": "shallow donor"}], "formation_energy_with_fermi_level_at_valence_band_top_eV": {"+1": -0.81, "0": 0.69}, "formation_energy_with_fermi_level_in_mid_gap_eV": -0.06, "growth_for_these_energies": {"favours_the_defect": "most", "chemical_potentials_from_elements_at_0_K_eV": {"Ba": -4.52, "K": -2.29}, "in_equilibrium_with": ["elemental Cu", "solid BiCuS₂ from the Materials Project", "solid KBiS₂ from the Materials Project", "solid BaBi₂S₄ from the Materials Project"]}}, "structure": {"cell": {"a": 4.022, "b": 13.821, "c": 14.33}, "sites": [["K", "4a", 0, 0.1112, 0], ["Bi", "4a", 0, 0.3493, 0.2098], ["Bi", "4a", 0, 0.3817, 0.827], ["Cu", "4a", 0, 0.1486, 0.5262], ["S", "4a", 0, 0.0158, 0.78], ["S", "4a", 0, 0.2546, 0.373], ["S", "4a", 0, 0.2671, 0.6431], ["S", "4a", 0, 0.4289, 0.0065]], "relaxed_in": "r²SCAN", "starting_structure": "a measured one from the Crystallography Open Database"}, "ground_state": {"method": "r²SCAN", "program": "our DFT code", "energy_above_hull_meV_per_atom": 1, "magnetic_order": "none"}, "notes_on_the_results": {"notes": ["Charges from +1 to −1 were calculated, in a supercell of 80 atoms whose images lie 12.2 Å apart. There, at one mean-value k-point, away from Γ, VASP relaxed ten defect structures with PBEsol, and then, with r²SCAN, the best at each charge that the defect held. A relaxation stops, often at its first step in the second functional, once it is predicted to gain under 4 meV more in the first or 8 meV in the second, and that gain is counted. One that runs out of steps may have up to 50 meV left. The size correction (after Kumagai and Oba) uses a static permittivity of 30 to over 200 by axis.", "Aligned by the mean electrostatic potential, HSE06's valence-band top lies 0.61 eV below r²SCAN's, and its conduction-band bottom 0.01 eV above r²SCAN's, whose gap is 0.87 eV with the supercell's settings. These values leave out spin–orbit coupling, which narrows the ground state's gap by 0.58 eV. Unless it is said below, a deep level stays put while those edges move, so its depth changes by that edge's shift.", "The level (+1/0) is shallow: no deeper state of its electron was found by a search that began in PBEsol, and a hydrogen-like model with a calculated band mass of 0.33 free-electron masses binds it by under 0.01 eV.", "At a charge of +1, it has 7 S at 3.23 to 3.35 Å and 3 Cu at 3.59 to 3.88 Å, where K had 7 S at 3.23 to 3.42 Å and 3 Cu at 3.61 to 3.90 Å.", "At a charge of −1 the extra electrons spread widely from each of the search's usual starting structures that settled in PBEsol, whose conduction band lies too low. So four distorted starting structures were relaxed again at a k-point where that band lies 0.12 eV higher. The lowest structure that kept those electrons localised gave no such state back at the usual k-point, with its atoms held. A DX centre isn't ruled out.", "With the Fermi level less than 0.81 eV above the valence-band top its energy is below zero, so it would form until it had pushed the Fermi level back."], "on_the_method": {"known_error": "Twenty donors' levels were 0.15 eV from measured ones on average, but the seven deeper than 0.1 eV were 0.4 off and the worst 1.4; formation energies were 0.5 eV off for Schottky and Frenkel pairs, nearly all in halides, and a like calculation of neutral oxygen vacancies was 0.8 eV off."}}, "run_times": {"this_property": ["Our DFT code, r²SCAN single point (16 atoms, 24 k-points): 19 s on 4 vCPUs (AMD EPYC).", "Our DFT code, HSE06 single point (16 atoms, 40 k-points): 87 s on 32 vCPUs (AMD EPYC).", "Our DFT code, r²SCAN single point with band energies (16 atoms, 54 k-points, bands at 4 k-points): 24 s on 4 vCPUs (AMD EPYC).", "Our DFT code, r²SCAN DFPT Γ-point phonons, permittivity and Born charges with their ground state (16 atoms, 80 k-points, 363-point k-mesh for the density and further k-points of its own for the field's response): 12 s on one H100 GPU.", "Our DFT code, r²SCAN DFPT Γ-point phonons with their ground state (16 atoms, 240 k-points): 2.5 min on 16 vCPUs (AMD EPYC).", "pydefect, finite-size charge corrections, 14 runs: 2 to 3 s each on 4 vCPUs (Intel Xeon), summing to 38 s.", "Its runs, timed or not, include those on the perfect crystal, and any on an element, but not those behind its hull of competing phases."]}}